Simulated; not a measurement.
{"formula": "AcMo(BO3)2", "space_group": "R-3", "property": "magnetic ground state among collinear orders", "method": {"name": "r²SCAN+U (U = 2.7 eV on Mo)", "program": "dft", "known_error": "On oxides and halides with a U in our tests, it told rightly whether a magnet has a net moment or is an antiferromagnet in 158 of 184, missed measured ordered moments by 0.3 μB on average, and gave an order to 10 of 11 that really have none."}, "notes": ["The moments are spins alone, and a site's is that within a sphere whose radius is about 0.4 of its atom's shortest bond. That holds only a third to three quarters of a 4d or 5d ion's spin.", "The values with spin–orbit coupling rest on a further run, with no atom moved and the spins started along c. All the others leave it out.", "The gap in r²SCAN+U may be too narrow, but a U on Mo or W can also open a gap in a crystal that is really a metal."], "caution": "Some of these results are doubtful; see the notes after them.", "values": {"magnetic_order": "ferromagnetic", "kind_of_order_is_decided_in_this_method": false, "net_moment_μB_per_formula_unit": 3.0, "magnetisation_T": 0.28, "site_moments_μB": {"Mo": 1.81}, "with_spin_orbit": {"sizes_of_spin_moments_μB": {"Mo": 1.81}, "net_spin_moment_μB_per_formula_unit": 3.0}, "without_it_on_the_same_k_points": {"sizes_of_spin_moments_μB": {"Mo": 1.81}, "net_spin_moment_μB_per_formula_unit": 3.0}, "list_of_orders": [{"order": "spins opposed in none of the Mo–Mo pairs at 5.05 Å and all at 6.35 Å", "energy_meV_per_magnetic_atom": 0.0}, {"order": "spins opposed in none of the Mo–Mo pairs at 5.05 Å and half at 6.35 Å", "energy_meV_per_magnetic_atom": 0.0}, {"order": "parallel spins", "energy_meV_per_magnetic_atom": 0}, {"order": "spins opposed in 2/3 of the Mo–Mo pairs at 5.05 Å and 1/3 at 6.35 Å", "energy_meV_per_magnetic_atom": 1.9}]}, "structure": {"cell": {"a": 5.048, "c": 16.923}, "sites": [["Ac", "3a", 0, 0, 0], ["Mo", "3b", 0, 0, 0.5], ["B", "6c", 0, 0, 0.239], ["O", "18f", 0.0401, 0.422, 0.909]], "relaxed_in": "r²SCAN+U (U = 2.7 eV on Mo)", "starting_structure": "a calculated one from the Alexandria database"}, "ground_state": {"method": "r²SCAN+U", "program": "dft", "energy_above_hull_meV_per_atom": 26}, "notes_on_the_results": {"notes": ["By their coarse meshes of k-points, the list's energies can be several meV off.", "The magnetic order is undecided, since the lowest states are too close to rank with confidence. One of them has opposed spins and no net moment, and the values are for another.", "This is the lowest state found from seven collinear starts. The list's distances and energies, per Mo, are from rougher runs with fewer k-points, on the structure relaxed from parallel spins. With the full k-points, and relaxed only where that promised a gain, the best other state lies within 0.1 meV per Mo of it. The gap depends on the order: in r²SCAN+U and on the same k-points, another state, with opposed spins and no net moment, has a gap that is 0.22 eV wider. The list leaves out further states, from +1.9 up."]}}